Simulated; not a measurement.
{"formula": "Ti3GeN2", "space_group": "P6_3/mmc", "property": "electric field gradients and quadrupole couplings", "method": {"name": "r²SCAN", "program": "dft", "known_error": "In our tests on 74 crystals, 83 quadrupole couplings of various elements lay typically 10% from the measured ones, and within 25% four times in five, though small ones can be far off."}, "notes": ["The gradients are for atoms at rest. Vzz is the tensor's principal value of largest size. A coupling is the size of eQVzz/h, for the isotope's tabulated quadrupole moment Q (Stone, IAEA, INDC(NDS)-0833, 2021). A site's number counts its element's sites in the structure's order."], "caution": "Some of these results are doubtful; see the notes after them.", "structure": {"cell": {"a": 2.997, "c": 17.894}, "sites": [["Ti", "2a", 0, 0, 0], ["Ti", "4f", "1/3", "2/3", 0.1341], ["Ge", "2b", 0, 0, 0.25], ["N", "4f", "1/3", "2/3", 0.5685]], "relaxed_in": "r²SCAN", "starting_structure": "a calculated one from the Open Quantum Materials Database"}, "values": {"sites": {"Ti1": {"Vzz_1e21_V_per_m2": -0.19, "asymmetry": 0.0, "isotope": "49Ti", "quadrupole_coupling_size_MHz": 1.15, "highest_NQR_line_MHz": 0.247}, "Ti2": {"Vzz_1e21_V_per_m2": 0.64, "asymmetry": 0.0, "isotope": "49Ti", "quadrupole_coupling_size_MHz": 3.8, "highest_NQR_line_MHz": 0.815}, "Ge": {"Vzz_1e21_V_per_m2": -20.3, "asymmetry": 0.0, "isotope": "73Ge", "quadrupole_coupling_size_MHz": 96.0, "highest_NQR_line_MHz": 16.0}, "N": {"Vzz_1e21_V_per_m2": -0.11, "asymmetry": 0.0, "Vzz_axis": "along c", "isotope": "14N", "quadrupole_coupling_size_MHz": 0.057, "highest_NQR_line_MHz": 0.042}}}, "ground_state": {"method": "r²SCAN", "program": "dft", "energy_above_hull_meV_per_atom": 22, "magnetic_order": "none"}, "notes_on_the_results": {"notes": ["By Löwdin's projections, N's p orbital along the axis of Vzz holds 1.43 electrons, and the two across it 1.42 each on average. These counts move charge from anions to cations, so they compare only between sites with like neighbours, and to about 0.03 electron. In our tests an imbalance of under 0.2 electron followed the gradient poorly.", "At Ti1, Ti2 and Ge, a coarser mesh of k-points may change the gradient by up to a quarter, or by 0.04 × 10²¹ V/m² where it is small."]}, "run_times": {"this_property": ["r²SCAN single point with electric field gradients (12 atoms, 1,764 k-points): 6 s on 16 vCPUs (AMD EPYC).", "r²SCAN single point with electric field gradients (12 atoms, 867 k-points): 9 s on 4 vCPUs (AMD EPYC).", "r²SCAN single point (12 atoms, 768 k-points): 12 s on 4 vCPUs (AMD EPYC).", "Together these used 3.0 vCPU-minutes."]}}